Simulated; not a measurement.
{"property": "adsorption energy", "adsorbate": "SiH3", "adsorbate_name": "silyl radical", "adsorbate_formula": "H3Si", "surface": "bare CoSi₂(111), ending in a Si–Co–Si trilayer", "series": ["Adsorption of SiHx on bare CoSi₂(111), ending in a Si–Co–Si trilayer, changing the number of H", "Adsorption of SiH3 on bare silicides and aluminides, changing the compound"], "definition": "The energy of the slab with one adsorbate, less those of the relaxed clean slab and the free adsorbate, so that a negative one means binding. It has no zero-point, thermal or spin–orbit term.", "method": "Plane-wave PAW DFT, with a dipole correction and Gaussian smearing of 0.2 eV, extrapolated to none. r²SCAN+rVV10 relaxed the slabs at a cutoff of 570 eV with a shifted 3×3 mesh. rev-vdW-DF2, vdW-DF2 and RPBE each relaxed the lowest structure and its references again, with no search of its own (so a looser form may be lower in it) and with the slab scaled to its own lattice, at 510 eV (570 for vdW-DF2). The free adsorbate is in a box, at Γ with 0.01 eV of smearing. The DFT code's cutoffs are the middle of a smooth edge, and its single points have its search for lower electronic states. The slab's runs have no spin, and that with the adsorbate was tested for a magnetic state.", "slab": "The slab was cut from the bulk crystal, with 3 Si–Co–Si trilayers. The lowest is held at the bulk's places. Its cell has 54 Si and 27 Co, and one adsorbate on one side, which is 0.91 per nm².", "search": "The learned potential PET-MAD with D3 and another learned potential proposed poses from 208 starts and 48 further moves. DFT took a few steps in 10 trials, and went on to relax 4. The search was for the whole molecule, and didn't look for its reactions, whose products may lie much lower. Starts were put in contact, so a barrier may lie between the gas and a structure here.", "known_errors": "This sort of face wasn't checked against measurements. On others r²SCAN+rVV10 mostly bound small adsorbates too strongly, with mean errors of 23% for atoms, radicals and CO on bare metals, 31% for other molecules there and 41% on bare conducting compounds. Against the RPA on its own structures, on Cu, Ru, Mo and TiN, r²SCAN+rVV10 bound molecules more strongly by 0.42 eV on average (44%, in 38 cases), and atoms and radicals by 0.45 eV (12%, in 17). rev-vdW-DF2 did so by 21% and 13%. In 70 random cases, two searches that were at least as thorough as this one differed by over 0.05 eV in five (by up to 1.2 eV, or about 50%), and in a sixth only one of them found a minimum with the molecule whole. So a lower structure is missed in a few per cent or more. In 25 cases, 1.3 to 2 times the area moved the energy by 0.02 eV on average (1%), and 0.19 at most. On ten metallic faces two more held layers moved CO's and O's energies by 0.06 eV on average (2%), and by 0.13 at most.", "adsorption_energy_eV": {"r²SCAN+rVV10": -2.8, "rev-vdW-DF2": -2.54, "vdW-DF2": -1.64, "RPBE": -2.05}, "agreement": "The 4 functionals agree on the sign. They span 1.16 eV, or 41% of r²SCAN+rVV10's value.", "in_r²SCAN+rVV10": {"geometry": {"about": "A bond here is a distance within 0.4 Å of the sum of two covalent radii, or 0.3 Å with H.", "binding": "Its Si is bonded to 1 Co and 1 Si of the surface; 1 of its H is bonded to 1 Si of the surface.", "bonds_to_the_surface": {"adsorbate Si (which had bonds to 3 H) to surface Co": {"ang": [2.22], "bond_index_ICOBI": [0.44]}, "adsorbate Si (which had bonds to 3 H) to surface Si": {"ang": [2.45], "bond_index_ICOBI": [0.42]}, "adsorbate H (which had bonds to 1 Si) to surface Si": {"ang": [1.66], "bond_index_ICOBI": [0.42]}}, "height_of_its_lowest_Si_over_the_outermost_Si_ang": 1.68, "its_most_changed_bonds_free_and_adsorbed_ang": {"Si–H": [[1.482, 1.705], [1.482, 1.488], [1.482, 1.488]]}, "angles_free_and_adsorbed_deg": {"at its bonded Si": [[111.5, 111.5, 111.5], [92.6, 92.8, 107.8]]}, "largest_move_in_the_slab_but_for_H_ang": {"Co": 0.16}, "shortest_distance_to_its_periodic_images_ang": 8.85}, "parts_of_the_energy_eV": {"straining_the_slab": 0.13, "straining_the_adsorbate": 0.67, "joining_the_two_in_those_shapes": -3.6}, "rVV10's_term_within_the_whole_eV": -0.22, "bader_charges_e": {"net_on_the_adsorbate's_atoms": -0.15, "at_its_closest_bonds_before_and_after": {"surface Co": [-1.02, -1.12], "adsorbate Si (which had bonds to 3 H)": [2.07, 1.92], "adsorbate H (which had bonds to 1 Si)": [-0.69, -0.73], "surface Si": [0.41, 0.82]}}, "dipole_of_the_free_adsorbate_debye": 0.02, "work_function_clean_and_covered_eV": [5.33, 4.98], "d_band_centre_of_the_clean_site_from_the_fermi_level_eV": {"Co": -1.28}, "moments_muB": {"free_adsorbate": 1.0, "clean_slab": 0.0, "slab_with_the_adsorbate": 0.0, "of_which_on_the_adsorbate_by_hirshfeld": 0.0}, "vibrations": {"about": "Harmonic and unscaled. The slab is fixed but for atoms bonded to the adsorbate (unless 6.5 or more times as heavy as their partner), so some modes are partly the slab's. The zero-point change is with all of it fixed. The adsorbed list has only modes with over 12% of their kinetic energy on the adsorbate. Modes against the surface are rough, and those under 100 cm⁻¹ aren't listed.", "free_per_cm": [2242, 2241, 2203, 932, 931, 718], "adsorbed_per_cm": [2187, 2176, 1491, 1151, 942, 711, 576, 521, 424, 364, 344, 321, 292, 169, 137], "change_of_zero_point_energy_on_adsorption_eV": 0.08}, "other_relaxed_structures": [{"binding": "1 of its H is bonded to 1 Co of the surface; its Si is bonded to 1 Co and 1 Si of the surface.", "closest_bonds": ["adsorbate H (which had bonds to 1 Si) to surface Co, 1.55 Å", "adsorbate Si (which had bonds to 3 H) to surface Co, 2.35 Å"], "energy_from_the_same_zero_eV": -2.75}, {"binding": "Its Si is bonded to 1 Co of the surface.", "closest_bonds": ["adsorbate Si (which had bonds to 3 H) to surface Co, 2.37 Å"], "energy_from_the_same_zero_eV": -2.74}], "structure": {"about": "In Å, from the slab's nearest atom, with z along the outward normal.", "cell_ang": [[11.259, 0.0, 0.0], [-5.629, 9.75, 0.0], [0.0, 0.0, 25.0]], "adsorbate": ["Si 0.00 -1.73 1.74", "H 0.00 -0.03 1.66", "H 1.21 -1.75 2.61", "H -1.19 -1.76 2.62"], "nearest_atoms_of_the_slab": ["Si 0.00 0.00 0.00", "Co 0.00 -2.24 -0.42", "Si 1.91 -3.36 0.08", "Si -1.91 -3.36 0.08", "Co -1.88 1.02 -0.68", "Co 1.88 1.02 -0.68", "Si 1.88 -1.17 -1.35", "Si -1.87 -1.17 -1.35", "Si 0.00 2.14 -1.38", "Si 3.75 -0.07 0.04"]}}, "as_the_other_functionals_relaxed_it": {"rev-vdW-DF2": {"lattice_longer_by_percent": 0.8, "bond_from_its_Si_to_Co_ang": 2.24}, "vdW-DF2": {"lattice_longer_by_percent": 3.1, "binding": "Its Si is bonded to 1 Co and 1 Si of the surface.", "bond_from_its_Si_to_Co_ang": 2.3}, "RPBE": {"lattice_longer_by_percent": 1.6, "bond_from_its_Si_to_Co_ang": 2.26}}, "orbital_levels_from_the_vacuum_eV": {"about": "An empty level within 1.2 eV of the vacuum is left out.", "r²SCAN+rVV10": {"free_adsorbate": {"highest_filled": -5.62, "lowest_empty": -2.9}}}, "runs_below": "They are those on the slab with its adsorbate, and any that ran out of memory. The references' had like inputs, and are left out with their warnings. The first steps were stopped after six on purpose, which the DFT code can call a failure.", "run_times": ["relaxations with a learned potential, and not DFT (85 atoms): 19 s on one shared H100.", "search for poses with the learned potential PET-MAD-S 1.6.0 and D3 (85 atoms): 786 s on 16 vCPUs (AMD EPYC).", "r²SCAN+rVV10 first steps from several poses in the DFT code, 3 runs (85 atoms): 427 to 2,720 s each on 8 vCPUs (AMD EPYC, Intel Xeon).", "r²SCAN+rVV10 relaxation (85 atoms): 394 s on 8 vCPUs (Intel Xeon).", "r²SCAN+rVV10 forces at displaced structures, for vibrations, in the DFT code (85 atoms): 5,286 s on 8 vCPUs (Intel Xeon).", "r²SCAN+rVV10 single point (85 atoms): 1,522 s on 16 vCPUs (Intel Xeon).", "r²SCAN+rVV10 single point, 2 runs (85 atoms): 215 to 230 s each on 8 vCPUs (AMD EPYC).", "rev-vdW-DF2 relaxation (85 atoms): 109 s on 8 vCPUs (AMD EPYC).", "rev-vdW-DF2 single point (85 atoms): 66 s on 8 vCPUs (AMD EPYC).", "vdW-DF2 relaxation (85 atoms): 416 s on 8 vCPUs (Intel Xeon).", "vdW-DF2 single point (85 atoms): 119 s on 8 vCPUs (Intel Xeon).", "RPBE relaxation (85 atoms): 135 s on 8 vCPUs (AMD EPYC).", "RPBE single point (85 atoms): 95 s on 8 vCPUs (AMD EPYC)."]}